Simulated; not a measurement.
{"material": "amorphous Al₈₀Sc₂₀ oxynitride with 35% N", "family": "amorphous high-κ oxides", "design": {"base": "Al", "second": "Sc", "second_percent": 20, "third": null, "third_percent": 0, "fourth": null, "fourth_percent": 0, "nitrogen": 35}, "nominal_atomic_percent": {"Al": 35.14, "N": 19.63, "O": 36.45, "Sc": 8.79}, "method": "One cell of this glass, which learned potentials quenched from the melt and DFT then relaxed. One cell's values scatter about the glass's. Springs kept the hot anions from pairing. So fast a quench leaves more disorder than a real glass has, and the composition may really crystallise or unmix. VASP then calculated the cells in r²SCAN+rVV10 at one k-point, without spin. A cell counts as relaxed if no force is over 0.15 eV/Å. A learned potential proposes how the ions follow a strain or a field, and directions in which it slides are pinned. That can leave one cell's modulus a fifth too high. The moduli are Voigt's averages, an upper bound. Neighbours are counted within 1.32 times the cation's usual distance to its three nearest anions, and their means are over the cations. The mean bond length averages each kind of bond's median. The formation energy is from the elements' crystals and molecules, whose runs had their own cutoff and k-meshes, with no correction. The electrons' responses are plain r²SCAN's. The spectrum is of independent electrons on a finer mesh, with the empty bands raised by HSE06's shift. Tauc's line is fitted where α is 30,000 to 200,000 per cm, and no gap is given where it ends well below the cells' lowest transitions. The index is at 633 nm, from ε∞ in a finite field, with that spectrum's dispersion.", "check_against_measurements": {"summary": "Against measurements on dense films and bulk glasses of oxides and oxynitrides, this method's mean error, and its root-mean-square error in a change, were: density 1% low and 5% (45 cases); Young's modulus 18% low and 21% (29 cases); index 1% high and 3% (34 cases); dielectric constant κ 3% low and 37% (76 cases); Tauc gap 13% low and 23% (31 cases, and 1 with no value). Over amorphous materials of all sorts, they were 1% high and 2% for 50 bond lengths, and 1% high and 13% for 53 coordination numbers. No formation energy or thermal conductivity was compared.", "properties": {"density": {"bar": "met", "least_change_taken_as_resolved": "12%"}, "Young's modulus": {"bar": "missed, with an error in a change of 21% (23% among films), against a bar of 11% and 64% for predicting no change", "least_change_taken_as_resolved": "26%"}, "refractive index": {"bar": "missed, with an error in a change of 4.1% among films, against a bar of 3.5% and 19% for predicting no change", "least_change_taken_as_resolved": "7%"}, "dielectric constant κ": {"bar": "missed, with an error in a change of 37% (45% among films), against a bar of 15% and 90% for predicting no change", "least_change_taken_as_resolved": "57%"}, "Tauc gap": {"bar": "missed, with an error in a change of 23%, against a bar of 9% and 39% for predicting no change", "least_change_taken_as_resolved": "26%"}, "mean bond length": {"bar": "missed, with an error in a change of 2.7% among films, against a bar of 2% and 22% for predicting no change", "least_change_taken_as_resolved": "4%"}, "mean coordination number": {"bar": "missed, with an error in a change of 13% (15% among films), against a bar of 10% and 69% for predicting no change", "least_change_taken_as_resolved": "17%"}}}, "atoms_in_the_cell": {"Al": 35, "N": 19, "O": 36, "Sc": 8}, "density_g_per_cm3": 3.231, "youngs_modulus_gpa": 175.949, "mean_coordination": 4.512, "mean_bond_length_angstrom": 1.912, "formation_energy_ev_per_atom": -2.62, "bulk_modulus_gpa": 135.893, "shear_modulus_gpa": 68.505, "failures": [], "structure_from_the_learned_potential": {"cubic_cell_side_angstrom": 10.33, "positions_angstrom": {"Al": [[6.95, 4.657, 2.803], [1.861, 10.246, 6.677], [4.943, 2.824, 0.683], [2.865, 7.734, 5.564], [10.136, 9.869, 1.817], [7.652, 6.895, 4.88], [7.322, 1.561, 5.642], [3.342, 8.143, 8.612], [5.001, 7.605, 3.496], [2.652, 1.374, 2.265], [7.66, 7.779, 2.083], [7.132, 0.474, 1.335], [6.941, 5.272, 10.144], [4.176, 4.683, 3.556], [10.191, 8.198, 3.829], [1.612, 6.0, 3.663], [8.422, 2.058, 2.922], [1.348, 3.75, 2.503], [0.093, 7.476, 6.557], [9.729, 5.092, 8.55], [0.157, 7.932, 9.496], [9.667, 0.695, 5.135], [5.548, 0.198, 9.095], [7.516, 7.816, 7.99], [0.081, 2.053, 7.919], [2.832, 8.693, 2.657], [4.216, 0.184, 4.71], [1.862, 3.152, 9.991], [1.809, 5.008, 6.706], [5.103, 6.533, 6.267], [8.535, 10.152, 7.89], [1.679, 2.222, 5.178], [7.08, 4.636, 6.361], [4.235, 4.928, 8.767], [5.323, 2.196, 3.529]], "N": [[5.401, 3.682, 2.418], [8.749, 1.53, 8.563], [1.503, 2.205, 3.388], [4.14, 7.675, 1.808], [9.44, 7.137, 5.044], [7.483, 5.034, 4.58], [3.928, 7.658, 7.008], [8.976, 0.932, 1.559], [1.956, 6.196, 5.364], [6.181, 1.378, 0.084], [0.583, 1.159, 6.396], [4.811, 6.137, 4.488], [2.664, 5.038, 2.526], [3.145, 2.072, 0.624], [8.77, 2.262, 4.677], [3.742, 8.838, 4.282], [5.589, 4.077, 9.735], [9.364, 8.38, 7.96], [7.337, 6.033, 1.529]], "O": [[0.549, 3.617, 0.903], [6.84, 7.191, 6.445], [6.815, 7.916, 3.642], [0.169, 9.436, 0.118], [0.64, 6.105, 7.619], [3.208, 4.123, 7.426], [4.134, 0.94, 3.1], [4.246, 6.628, 9.486], [5.656, 1.168, 5.14], [1.929, 10.053, 1.899], [10.171, 9.963, 3.802], [0.124, 5.016, 3.164], [4.391, 9.318, 9.652], [1.34, 8.72, 5.963], [8.242, 0.106, 6.121], [5.158, 1.476, 7.978], [0.991, 1.57, 9.465], [6.894, 9.055, 1.147], [8.317, 3.617, 2.121], [1.404, 7.662, 3.025], [6.906, 9.49, 8.414], [6.789, 1.301, 2.886], [8.416, 4.238, 9.766], [9.342, 8.205, 2.23], [0.494, 3.678, 8.551], [2.399, 9.755, 8.217], [8.683, 4.865, 7.067], [5.511, 5.023, 7.136], [6.773, 2.908, 6.66], [6.933, 6.804, 9.27], [9.929, 6.299, 10.011], [4.172, 3.245, 4.668], [2.788, 4.65, 9.878], [0.977, 3.727, 5.794], [3.046, 1.012, 5.792], [1.958, 7.754, 9.764]], "Sc": [[9.372, 5.212, 1.297], [4.582, 2.801, 6.576], [9.413, 2.289, 0.093], [9.499, 4.458, 4.992], [5.467, 7.861, 0.237], [2.09, 0.0, 10.08], [2.852, 6.274, 0.704], [6.825, 2.604, 8.794]]}}, "structure_relaxed_by_dft": {"cubic_cell_side_angstrom": 10.333, "positions_angstrom": {"Al": [[7.009, 4.64, 2.812], [1.845, 10.244, 6.67], [4.96, 2.827, 0.682], [2.803, 7.676, 5.567], [10.156, 9.866, 1.836], [7.587, 6.938, 4.899], [7.31, 1.481, 5.633], [3.326, 8.127, 8.611], [4.989, 7.619, 3.509], [2.655, 1.393, 2.268], [7.666, 7.78, 2.08], [7.15, 0.474, 1.317], [6.942, 5.277, 10.159], [4.23, 4.663, 3.524], [10.208, 8.171, 3.835], [1.696, 6.018, 3.553], [8.431, 2.042, 2.934], [1.347, 3.758, 2.492], [0.025, 7.55, 6.624], [9.73, 5.099, 8.567], [0.149, 7.943, 9.532], [9.625, 0.634, 5.147], [5.534, 0.217, 9.102], [7.483, 7.824, 8.008], [0.066, 2.08, 7.906], [2.839, 8.733, 2.66], [4.182, 0.184, 4.716], [1.855, 3.165, 9.981], [1.846, 5.025, 6.706], [5.108, 6.481, 6.265], [8.519, 10.162, 7.934], [1.577, 2.213, 5.189], [7.142, 4.546, 6.307], [4.246, 4.945, 8.758], [5.348, 2.17, 3.521]], "N": [[5.452, 3.676, 2.407], [8.746, 1.543, 8.584], [1.508, 2.232, 3.392], [4.142, 7.703, 1.819], [9.397, 7.17, 5.09], [7.579, 5.073, 4.577], [3.818, 7.458, 7.032], [8.994, 0.924, 1.553], [1.856, 6.141, 5.282], [6.184, 1.392, 0.076], [0.538, 1.125, 6.408], [4.826, 6.123, 4.478], [2.721, 5.009, 2.466], [3.143, 2.094, 0.626], [8.734, 2.16, 4.68], [3.708, 8.819, 4.325], [5.588, 4.091, 9.741], [9.34, 8.393, 8.015], [7.357, 6.026, 1.542]], "O": [[0.555, 3.625, 0.898], [6.781, 7.272, 6.453], [6.799, 7.935, 3.629], [0.196, 9.438, 0.135], [0.6, 6.098, 7.55], [3.237, 4.146, 7.405], [4.122, 0.933, 3.104], [4.268, 6.634, 9.513], [5.642, 1.109, 5.144], [1.924, 10.083, 1.903], [10.197, 9.93, 3.815], [0.161, 5.085, 3.123], [4.375, 9.322, 9.635], [1.312, 8.692, 5.989], [8.223, 0.029, 6.165], [5.128, 1.49, 7.988], [1.011, 1.574, 9.432], [6.922, 9.057, 1.131], [8.353, 3.595, 2.095], [1.42, 7.681, 3.002], [6.886, 9.496, 8.451], [6.783, 1.289, 2.854], [8.417, 4.248, 9.775], [9.353, 8.182, 2.242], [0.484, 3.689, 8.582], [2.399, 9.731, 8.202], [8.662, 4.921, 7.109], [5.576, 4.97, 7.098], [6.795, 2.847, 6.644], [6.927, 6.814, 9.294], [9.954, 6.294, 10.01], [4.269, 3.25, 4.656], [2.782, 4.661, 9.838], [0.954, 3.72, 5.865], [2.999, 1.022, 5.776], [1.948, 7.727, 9.743]], "Sc": [[9.388, 5.216, 1.3], [4.604, 2.814, 6.567], [9.406, 2.309, 0.109], [9.698, 4.906, 5.115], [5.472, 7.895, 0.233], [2.103, 0.025, 10.068], [2.864, 6.276, 0.672], [6.829, 2.622, 8.784]]}}, "run_times": ["melt and quench on the learned potential PET-MAD-S 1.6 (with VASP's single points, to correct its pressure), 6 runs (98 to 100 atoms): 4,603 to 7,067 s each on 4 vCPUs (AMD EPYC, Intel Xeon).", "r²SCAN+rVV10 relaxation in VASP, 6 runs (98 to 100 atoms): 244 to 1,277 s each on 16 vCPUs (AMD EPYC).", "r²SCAN response to a field in VASP, 4 runs (98 to 100 atoms): 483 to 1,285 s each on 16 vCPUs (AMD EPYC, Intel Xeon).", "r²SCAN+rVV10 force constants in VASP, 4 runs (98 to 100 atoms): 429 to 625 s each on 16 vCPUs (AMD EPYC, Intel Xeon).", "r²SCAN+rVV10 elastic constants in VASP, 6 runs (98 to 100 atoms): 585 to 769 s each on 16 vCPUs (AMD EPYC, Intel Xeon).", "HSE06 levels in VASP, 4 runs (98 to 100 atoms): 104 to 190 s each on 16 vCPUs (AMD EPYC, Intel Xeon).", "r²SCAN optical spectrum in VASP, 4 runs (98 to 100 atoms): 395 to 563 s each on 16 vCPUs (AMD EPYC, Intel Xeon)."]}